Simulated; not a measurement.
{"material": "amorphous Ge₃₁Se₅₇S₁₂", "nominal_atomic_percent": {"Ge": 31.0, "S": 12.0, "Se": 57.0}, "how_its_cells_were_made": "A learned potential (a NEP) cooled 6 melts of about 100 atoms (starting temperature 1200 K) at 0.7 K/ps, under 0.3 GPa, and another, PET-MAD, annealed them. VASP, in r²SCAN+rVV10 without spin, then relaxed each glass's atoms and volume at 0 K. The melts were cooled under a load, which was chosen to bring six trial glasses near their measured densities. So fast a quench leaves more disorder than a real glass has, and the composition may really crystallise or unmix.", "cell": "Number 6 of 6. One cell's values scatter about the glass's.", "atoms_in_the_cell": {"Ge": 31, "S": 12, "Se": 57}, "structure": {"method": "A learned potential's quench, last relaxed in r²SCAN+rVV10 by our DFT code.", "cubic_cell_side_angstrom": 14.506, "positions_angstrom": {"Ge": [[13.22, 14.29, 8.98], [3.66, 11.48, 14.13], [10.71, 11.82, 2.38], [12.75, 7.0, 9.59], [4.53, 3.55, 7.33], [7.28, 5.3, 5.84], [0.57, 5.71, 3.52], [7.02, 5.84, 12.12], [3.57, 11.42, 10.54], [8.48, 2.97, 11.25], [4.83, 13.11, 2.78], [8.18, 13.77, 1.41], [12.32, 2.84, 3.74], [5.82, 11.16, 8.04], [10.22, 5.92, 10.91], [10.55, 0.82, 13.89], [6.6, 4.3, 2.79], [10.1, 14.46, 10.51], [6.04, 8.88, 10.85], [2.36, 3.1, 9.92], [0.76, 1.3, 7.35], [9.35, 5.05, 4.5], [1.05, 10.92, 12.89], [1.77, 3.86, 0.51], [13.46, 8.82, 3.3], [8.96, 8.22, 5.79], [14.37, 7.87, 6.55], [5.79, 1.54, 1.54], [13.45, 2.8, 0.47], [13.3, 10.72, 0.87], [8.7, 11.21, 5.53]], "S": [[3.87, 0.43, 1.95], [9.96, 0.58, 1.58], [6.78, 0.24, 14.47], [7.53, 7.13, 7.08], [9.72, 9.9, 7.04], [8.96, 11.7, 0.97], [9.12, 6.2, 12.83], [9.26, 4.36, 9.67], [6.45, 3.72, 11.8], [6.69, 6.86, 10.18], [4.26, 12.62, 8.81], [1.34, 11.62, 10.79]], "Se": [[9.99, 13.4, 12.64], [12.64, 12.88, 1.53], [5.46, 3.77, 0.79], [3.33, 5.23, 10.37], [14.16, 4.0, 4.85], [13.02, 0.69, 3.56], [7.98, 9.53, 4.04], [3.64, 5.67, 8.08], [10.22, 12.69, 8.92], [2.43, 1.03, 5.66], [10.37, 12.68, 4.57], [1.08, 14.4, 9.27], [3.4, 12.34, 4.49], [6.94, 2.07, 3.54], [11.63, 3.74, 1.64], [0.56, 9.37, 8.27], [13.02, 9.53, 5.48], [0.64, 10.01, 2.18], [0.62, 3.46, 8.33], [5.44, 5.68, 4.36], [1.63, 12.73, 14.37], [6.9, 3.41, 7.17], [11.9, 1.41, 10.18], [4.87, 12.34, 12.28], [7.08, 13.46, 3.52], [9.75, 2.98, 13.27], [10.55, 7.94, 9.71], [7.13, 12.63, 6.69], [4.47, 9.59, 6.8], [13.14, 0.41, 6.68], [1.92, 1.88, 11.92], [6.37, 9.02, 13.21], [13.16, 6.65, 2.45], [4.14, 1.88, 8.92], [2.51, 5.48, 2.12], [12.91, 0.92, 13.68], [2.7, 9.38, 13.58], [1.59, 7.3, 5.01], [7.35, 10.51, 9.77], [5.26, 11.27, 1.33], [12.48, 5.29, 11.2], [13.34, 10.16, 13.07], [0.22, 8.13, 10.22], [3.31, 3.14, 5.28], [8.63, 5.38, 2.26], [10.71, 6.9, 4.99], [4.66, 10.29, 4.6], [13.19, 6.06, 7.45], [5.61, 6.85, 13.74], [12.42, 12.12, 9.5], [7.98, 0.97, 10.13], [3.35, 3.18, 13.3], [14.4, 4.66, 13.83], [0.8, 2.08, 1.76], [3.83, 9.09, 10.04], [10.36, 3.02, 5.12], [11.42, 9.49, 1.95]]}}, "density": {"method": "The volume that VASP's r²SCAN+rVV10 gave after the learned potential's quench.", "known_error": "It was about 4% under the measured density in 32 chalcogenide glasses and films.", "g_per_cm3": 3.88}, "thermal_conductivity": {"method": "Calculated by the harmonic theory of Allen and Feldman, in r²SCAN+rVV10 without spin, by our plane-wave PAW DFT code. That relaxed the cell's atoms again at its volume, to 0.003 eV/Å, and found its force constants by perturbation theory, at 300 eV and Γ. They were interpolated to 4×4×4 wavevectors, with the long-ranged forces of the Born charges. A mode's diffusivity sums its couplings to the others by the heat flux, and we gave that sum's delta function a Gaussian's standard deviation of 0.46 meV, which is four spacings of the lower half of the modes. The modes have Bose–Einstein statistics, and the structure is frozen at every temperature. Anharmonicity, the long free paths of sound waves, any electrons' heat and a film's interfaces are left out.", "known_error": "It usually reads low, and it failed its check on changes. For about 35 chalcogenide glasses and films at room temperature, it gave a median of about 0.75 of the measured value, and 0.6 to 1.15 for eight in ten. Most bulk selenides read about 0.7, as did Ge₂Sb₂Te₅, the best-measured film, while one laboratory's films and two Te-rich glasses mostly read high. It followed the changes among bulk Ge–Ga–Se glasses, but among like tellurides it did worse than assuming none. Other temperatures are unchecked, and many such glasses soften or crystallise below 600 K.", "at_300_k_w_per_m_k": 0.146, "along_x_y_and_z_at_300_k_w_per_m_k": [0.141, 0.13, 0.169], "by_temperature_w_per_m_k": {"100 K": 0.129, "150 K": 0.138, "200 K": 0.143, "250 K": 0.145, "300 K": 0.146, "400 K": 0.148, "500 K": 0.148, "600 K": 0.149}}, "dielectric_response": {"method": "Perturbation theory in r²SCAN+rVV10 by our DFT code, on one shifted k-point, with the ions' part from the harmonic modes at Γ. One soft mode can dominate that part in a cell.", "known_error": "These weren't checked against measurements, and defect levels in a quenched cell's gap can inflate them. In 99 chalcogenide cells the electronic constant was a median 6% above that of a method in VASP, and the static one 9%.", "electronic_dielectric_constant": 5.79, "static_dielectric_constant": 8.01, "mean_born_charges_e": {"Ge": 2.37, "S": -1.46, "Se": -0.98}}, "run_times": ["r²SCAN+rVV10 relaxation, perturbation theory with a field and Allen–Feldman sums in our DFT code (100 atoms): 1,086 s on 16 vCPUs (AMD EPYC)."]}